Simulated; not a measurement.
{"formula": "BaAg2AuIn", "space_group": "Imm2", "property": "relaxed structure and formation energy", "method": {"name": "r²SCAN", "program": "dft", "known_error": "On alloys and other crystals with few anions or none in our tests, it missed measured formation enthalpies by 0.05 eV per atom and volumes by 1.5% on average. Its competing phases and elements may have used any of our builds. Put on one zero, their energies agreed within 0.13 meV per atom in nine of ten, but about one magnetic run in fifty ended in another state."}, "notes": ["A learned potential took the relaxation's first steps, and DFT finished it. No distortion of lower symmetry was looked for, except any that an order of spins or orbitals brings, so the crystal may be unstable against one.", "The values with spin–orbit coupling rest on a further run, with no atom moved. All the others leave it out.", "The hull is built from a list of measured and predicted phases of these elements, in the same method. Most of those were relaxed by a learned potential and then loosely by DFT, which in a few left the potential's cell as it was.", "In our tests the cohesive energies of 22 transition metals missed by 0.4 eV per atom on average, and a compound carries its elements' errors in proportion.", "The states at the Fermi level are averaged over about 0.1 eV.", "A label such as Ag1 counts that element's sites, in the structure's order.", "The formation energy is relative to bcc Ba, fcc Ag, fcc Au and tetragonal In.", "Our list of phases has no other structure of this formula, so none was compared."], "values": {"formation_energy_eV_per_atom": -0.404, "energy_above_hull_meV_per_atom": 37, "cohesive_energy_eV_per_atom": 3.12, "band_gap_eV": 0.0, "states_at_fermi_level_per_eV_per_atom": 0.36, "unenhanced_sommerfeld_coefficient_mJ_per_K2_per_mol_of_atoms": 0.86, "density_g_per_cm3": 8.68, "volume_Å3_per_atom": 25.44, "magnetic_order": "none", "formation_energy_with_spin_orbit_eV_per_atom": -0.406, "band_gap_with_spin_orbit_eV": 0.0, "states_at_fermi_level_with_spin_orbit_per_eV_per_atom": 0.37, "dimensions_of_bonding": 3, "is_polar": true, "nearest_neighbours_Å": {"Ag–Au": 2.78, "Ag–Ag": 2.81, "Au–In": 2.84, "Ba–Au": 3.46}, "neighbours": {"Ba": "4 Au at 3.46 Å, 8 Ag (4 at 3.52, 2 at 3.76 and 2 at 3.92 Å) and 4 In (2 at 3.82 and 2 at 3.86 Å)", "Ag1": "1 Au at 2.78 Å, 2 Ag at 2.81 Å, 2 In at 2.84 Å and 4 Ba at 3.52 Å", "Ag2": "2 Ag at 2.81 Å, 2 Au at 2.87 Å, 4 In at 3.20 Å and 4 Ba (2 at 3.76 and 2 at 3.92 Å)", "Au": "3 Ag (1 at 2.78 and 2 at 2.87 Å), 2 In at 2.84 Å and 4 Ba at 3.46 Å", "In": "2 Au at 2.84 Å, 6 Ag (2 at 2.84 and 4 at 3.20 Å) and 4 Ba (2 at 3.82 and 2 at 3.86 Å) [distorted cuboctahedron]"}, "lowest_mixture_of_other_formulas": [{"formula": "Ag", "share_of_atoms": 0.4}, {"formula": "BaAu2", "space_group": "P6/mmm", "share_of_atoms": 0.3, "formation_energy_eV_per_atom": -0.816, "structure_is_from": "the Materials Project"}, {"formula": "BaIn2", "space_group": "Imma", "share_of_atoms": 0.3, "formation_energy_eV_per_atom": -0.655, "structure_is_from": "the Materials Project"}], "energy_above_that_mixture_meV_per_atom": 37}, "structure": {"cell": {"a": 4.463, "b": 4.587, "c": 12.429}, "sites": [["Ba", "2a", 0, 0, 0], ["Ag", "2a", 0, 0, 0.3813], ["Ag", "2b", 0, 0.5, 0.7438], ["Au", "2a", 0, 0, 0.6054], ["In", "2b", 0, 0.5, 0.2463]], "relaxed_in": "r²SCAN", "before_relaxation": {"source": "a calculated one from the Alexandria database", "space_group": "Imm2", "cell": {"a": 4.472, "b": 4.655, "c": 12.609}, "sites": [["Ba", "2a", 0, 0, 0], ["Ag", "2a", 0, 0, 0.3821], ["Ag", "2b", 0, 0.5, 0.7421], ["Au", "2a", 0, 0, 0.6045], ["In", "2b", 0, 0.5, 0.2475]]}}, "notes_on_the_results": {"notes": ["No lower state came from starting with parallel spins."]}, "run_times": {"relaxation_and_ground_state": ["The learned potential PET-MAD, first guess at the structure, which DFT may not use (5 atoms): 13 s on 4 vCPUs (AMD EPYC).", "r²SCAN single point, 5 runs (5 atoms): from 10 s (243 k-points, light settings) to 25 s (720 k-points) on 4 vCPUs (AMD EPYC), summing to 83 s.", "r²SCAN relaxation (5 atoms, 288 k-points, 5 steps): 19 s on 4 vCPUs (AMD EPYC).", "r²SCAN relaxation (5 atoms, 720 k-points, 5 steps): 18 s on 16 vCPUs (AMD EPYC).", "r²SCAN single point with band energies (5 atoms, 432 k-points, bands at 296 k-points): 18 s on 16 vCPUs (AMD EPYC).", "r²SCAN single point with density of states (5 atoms, 147 k-points, 1,176-point k-mesh for the density of states): 26 s on 4 vCPUs (AMD EPYC).", "r²SCAN+SOC single point with density of states (5 atoms, 147 k-points, 1,176-point k-mesh for the density of states): 26 s on 16 vCPUs (AMD EPYC).", "Together these used 26 vCPU-minutes."]}}